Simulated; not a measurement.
{"formula": "LiCeSn2", "space_group": "Cmcm", "property": "Bader charges", "method": {"name": "r²SCAN, with Bader's analysis of the density", "program": "our DFT code", "known_error": "In our tests on over 100 crystals, our DFT code's and VASP's mean charges of an element differed by 0.01 e in the median, and by about 0.3 e at most, in perchlorates, where our DFT code's match a calculation with all the electrons."}, "notes": ["Sites are numbered by element in the order of the structure's list, and are given only where an element's atoms differ by 0.05 e or more.", "A Bader charge is not an oxidation state: in a salt it's usually smaller, and in an alloy it also counts how the atoms share the space.", "Our own script averages the atoms' charges, and gives any maximum of the density on a bond between two like atoms of a non-metal or metalloid to those atoms.", "Electrons between the atoms, as in an electride, count as an atom's unless the density has a maximum there.", "The values leave out spin–orbit coupling.", "The remaining notes are on the crystal's structure and ground state.", "A real form can lie above another if it is made at high pressure or temperature. DFT can also misrank two forms, as r²SCAN puts rutile above anatase, and hcp Co above bcc.", "r²SCAN leaves the 4f electron of trivalent Ce at the Fermi level, which can make an insulator a metal. A partly filled 4f shell has several states in r²SCAN, and a calculation can end in one that is up to 0.1 eV per atom above the lowest.", "r²SCAN can give a metal moments that are too large, or that the real one lacks, and can choose the wrong order."], "caution": "The crystal's structure or ground state is in some doubt; see the notes after the results.", "values": {"mean_charges_e": {"Li": 0.83, "Ce": 1.41, "Sn": -1.12}, "charges_of_unlike_sites_e": {"Sn1": -1.07, "Sn2": -1.16}, "mean_basin_volumes_Å3": {"Li": 3.3, "Ce": 25.0, "Sn": 35.4}}, "structure": {"cell": {"a": 4.559, "b": 19.09, "c": 4.555}, "sites": [["Li", "4c", 0, 0.176, 0.25], ["Ce", "4c", 0, 0.3927, 0.25], ["Sn", "4c", 0, 0.0433, 0.25], ["Sn", "4c", 0, 0.7502, 0.25]], "relaxed_in": "r²SCAN", "starting_structure": "a calculated one from the Materials Project"}, "ground_state": {"method": "r²SCAN", "program": "our DFT code", "energy_above_hull_meV_per_atom": 6, "magnetic_order": "antiferromagnetic", "kind_of_order_is_decided_in_this_method": false}, "notes_on_the_results": {"notes": ["The remaining notes are on the crystal's structure and ground state.", "The crystal lies 6 meV per atom above another structure of this formula, one built by analogy with a form of LiCeGe₂, in space group Pnma.", "The magnetic order is undecided, since the lowest states are too close to rank with confidence."]}, "run_times": {"this_property": ["Our DFT code, r²SCAN single point with Bader charges (16 atoms, 384 k-points, spin-polarised): 97 s on 16 vCPUs (AMD EPYC)."]}}